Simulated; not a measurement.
{"material": "amorphous SiO₂/largely crystalline HfO₂ with an oxide layer of 50% Ce and 50% Ti", "family": "dipole layers between amorphous silica and largely crystalline hafnia", "design": {"dopant": "Ti", "codopant": "Ce", "share": 50}, "added_cations_1e14_per_cm2": {"Ce": 3.63, "Ti": 3.63}, "method": "Learned potentials made this structure. NEP89 quenched the two films, and PET-MAD relaxed them, and then, with every mass set to 25 u, melted the middle of the stack at 5000 K, held it at 3200 K for 4.5 ps, cooled it to 1400 K in 9 ps and then to 100 K, and relaxed it. r²SCAN at 500 eV (PAW, Γ point, dipole correction) then relaxed it for up to 12 steps, towards 0.12 eV/Å. Atoms tagged 0 stayed where the potentials put them, and those tagged 2 moved as one body. The undoped stacks' and crystalline oxides' values were calculated beforehand in the DFT code, with the same PAW files. A threshold shift is the vacuum step of a blank, which is the same stack with a layer of HfO₂, less this stack's.", "check_against_measurements": "This method missed its check: for six elements, differences between mean shifts were 0.32 V off, where 0.25 was allowed and predicting no change gives 0.44. That supports a large change's direction, and not its size. The other quantities are unchecked. No measured shift was compared for Ce. Measured with Ti alone, in other stacks: about +0.25 V for 1 nm of its oxide (Maeng et al., Applied Physics Letters 96, 082905, 2010).", "limits": "There is no silicon channel, gate metal or fixed charge, and the layer was put at the interface by hand. The potentials have no explicit long-range electrostatics. PET-MAD's energies favour large dipoles more than r²SCAN's do, so it probably exaggerates differences between layers. The slab's free faces can set its gap. The melt's height is fixed by an assumed volume for each oxide, which the added thickness mostly repeats.", "note": "This is one small glass. Its step scatters from glass to glass by 0.6 to 1.2 V, depending on the layer, so only the mean of many is a prediction. A state's shares are as the DFT code divides it among the atoms, and another division would give other shares.", "zero_of_the_shifts": "The blank only adds HfO₂ to HfO₂, which should shift nothing, yet its vacuum step lies 0.26 ± 0.05 V from that of the stack with no layer, for an unknown cause. So the zero of these shifts is unsure by about that much, and those from the blank were mostly more negative than the measured ones.", "threshold_shift_of_all_cells_V": {"mean": -0.348, "standard_error": 0.055, "cells": 124, "mean_from_the_stack_with_no_layer": -0.085}, "r2SCAN": {"vacuum_step_hafnia_less_silica_eV": -1.435, "slab_gap_eV": 1.051, "highest_filled_state_shares": {"O": 0.95, "Si": 0.02, "Hf": 0.02, "Ti": 0.01, "Ce": 0.01}, "lowest_empty_state_shares": {"O": 0.04, "Si": 0.0, "Hf": 0.0, "Ti": 0.0, "Ce": 0.96}, "threshold_shift_V": -0.136, "largest_force_left_eV_per_angstrom": 0.114, "dopants": {"Ce": {"effective_coordination_number": 4.8, "oxygen_bond_angstrom": 2.216, "share_of_its_oxygens_on_Si": 0.41, "share_of_its_oxygens_on_Hf": 0.53}, "Ti": {"effective_coordination_number": 4.57, "oxygen_bond_angstrom": 1.88, "share_of_its_oxygens_on_Si": 0.32, "share_of_its_oxygens_on_Hf": 0.63}}, "Si_O_Si_bridges": 38, "oxygens_on_one_Si": 20, "O_O_bonds": 0}, "structure_from_the_learned_potentials": {"cell_angstrom": [10.5, 10.5, 29.0], "elements": "O Si Si O O Si Si O O Si O O O O O O Si Si O O O O O Si O O O O O Si O O Si Si Si O O O O O Si O Si O O Si O Si O O O O O O Si Si Si O Si O Si O O O O O Si Si Si O O O O O O O Hf O O Hf Hf O Hf O Hf O O Hf O O O Hf O O Hf O Hf O O Hf O O O O Hf O O O Hf Hf O O O Hf O Hf O Hf O O O Hf O Hf O Hf O O O Hf O O Hf O O Hf O Hf O O O Hf O O Ti O O O O O Ti O Ce Ce O O O O Ce Ti O Ti O Ce O O O O", "tags": "011101101001001000001100111100000101100011010011010001100011010011011000122121121211212112122221111211222212211222212111211221121211122122112122111111111111111111111111", "positions_angstrom": [[3.617, 1.126, 7.261], [1.528, 1.365, 10.572], [5.897, 5.688, 14.135], [8.675, 0.643, 10.399], [2.63, 7.328, 5.434], [2.76, 0.541, 16.288], [9.718, 1.566, 16.941], [6.095, 4.151, 5.671], [4.521, 5.994, 13.385], [1.507, 3.139, 6.057], [9.418, 0.23, 5.888], [2.001, 8.306, 9.893], [2.141, 4.634, 5.818], [0.182, 6.115, 5.88], [6.097, 2.568, 9.954], [10.441, 2.784, 5.725], [6.279, 2.517, 5.861], [1.749, 6.162, 6.21], [7.219, 9.412, 6.74], [8.988, 1.961, 7.811], [1.788, 10.492, 11.362], [6.054, 4.165, 14.592], [2.459, 2.173, 5.16], [8.832, 9.543, 6.841], [7.369, 3.67, 11.975], [4.164, 9.614, 10.378], [8.907, 8.345, 10.355], [8.077, 8.04, 18.731], [9.32, 8.074, 6.444], [2.61, 7.685, 8.53], [4.846, 8.746, 6.201], [6.202, 2.205, 7.46], [6.778, 5.261, 6.662], [8.313, 9.691, 11.09], [9.443, 6.507, 6.816], [0.45, 1.215, 9.387], [5.054, 2.51, 12.619], [1.699, 2.822, 7.652], [9.465, 6.393, 8.448], [7.808, 2.2, 5.41], [7.991, 5.153, 12.171], [5.375, 7.419, 11.103], [3.26, 8.761, 5.977], [0.183, 6.374, 10.682], [5.09, 1.649, 5.145], [9.194, 1.832, 6.186], [2.896, 1.749, 9.789], [2.725, 9.209, 11.052], [9.324, 9.931, 8.339], [8.173, 5.828, 10.7], [3.969, 6.852, 8.843], [2.619, 8.9, 7.455], [6.53, 4.688, 8.161], [8.821, 9.698, 12.623], [5.886, 3.236, 11.437], [3.077, 2.262, 8.288], [6.088, 8.315, 7.107], [6.265, 6.781, 6.617], [9.282, 6.811, 10.014], [1.102, 2.558, 11.55], [3.602, 1.123, 5.63], [9.617, 0.746, 15.535], [8.343, 5.433, 6.317], [1.749, 6.509, 7.818], [6.704, 9.647, 10.975], [8.226, 1.266, 17.681], [5.746, 3.326, 8.538], [9.437, 0.896, 8.993], [5.561, 8.791, 10.256], [5.972, 8.356, 8.74], [3.092, 10.142, 5.127], [4.138, 3.494, 8.388], [0.79, 7.691, 14.346], [0.354, 7.991, 21.849], [0.403, 9.742, 23.804], [9.563, 10.195, 19.952], [1.769, 9.74, 22.329], [2.003, 6.226, 20.287], [7.352, 9.388, 15.832], [7.018, 2.734, 22.348], [9.817, 8.094, 19.789], [5.606, 0.989, 21.859], [5.978, 3.266, 18.273], [4.398, 6.666, 19.812], [9.609, 4.485, 23.44], [4.759, 5.019, 17.791], [8.462, 9.738, 23.869], [3.388, 4.857, 19.526], [3.141, 6.913, 15.504], [8.129, 4.484, 22.061], [5.934, 6.565, 15.531], [7.018, 6.235, 22.347], [3.204, 9.739, 23.864], [8.463, 6.238, 23.869], [1.768, 2.74, 22.326], [3.436, 0.554, 17.806], [6.075, 7.907, 19.721], [2.888, 8.451, 12.448], [7.068, 6.146, 20.303], [7.021, 9.736, 22.343], [0.496, 5.719, 16.084], [1.377, 5.273, 13.589], [5.648, 2.734, 23.82], [5.602, 4.483, 21.861], [1.768, 6.241, 22.329], [2.884, 7.991, 22.045], [9.709, 6.098, 19.739], [8.132, 7.986, 22.056], [9.608, 7.987, 23.439], [2.781, 8.065, 19.681], [9.878, 8.394, 16.56], [5.603, 7.98, 21.861], [8.462, 2.734, 23.873], [9.61, 0.987, 23.438], [5.648, 6.232, 23.82], [3.769, 0.882, 19.749], [0.352, 4.489, 21.848], [1.515, 3.789, 16.366], [1.97, 2.199, 20.129], [3.093, 7.52, 17.768], [0.405, 2.74, 23.805], [8.538, 4.564, 19.835], [4.358, 3.024, 19.541], [4.351, 4.488, 23.442], [5.647, 9.736, 23.81], [1.402, 7.813, 16.563], [4.408, 9.363, 19.767], [2.886, 0.988, 22.043], [1.865, 1.823, 16.042], [4.351, 7.987, 23.442], [1.976, 9.985, 20.228], [5.876, 1.072, 18.788], [7.908, 0.957, 19.678], [2.882, 4.492, 22.045], [0.404, 6.238, 23.806], [4.688, 2.745, 14.652], [0.357, 0.994, 21.847], [4.352, 0.987, 23.44], [6.987, 9.716, 20.304], [2.158, 4.389, 18.075], [8.135, 0.986, 22.053], [2.756, 6.795, 13.496], [3.205, 2.739, 23.856], [3.205, 6.241, 23.861], [10.314, 6.106, 14.436], [10.102, 3.109, 16.677], [4.14, 0.683, 15.333], [9.458, 5.041, 12.908], [1.991, 9.635, 16.044], [0.328, 0.94, 17.978], [4.517, 6.638, 16.867], [3.201, 3.836, 15.161], [9.475, 9.399, 14.621], [0.89, 4.657, 11.586], [5.748, 2.36, 16.476], [5.708, 7.916, 17.646], [7.099, 2.849, 20.169], [5.152, 4.6, 10.889], [7.884, 7.311, 16.736], [0.421, 1.188, 19.776], [8.754, 7.025, 14.736], [4.303, 6.108, 10.541], [2.744, 5.878, 11.45], [5.939, 0.127, 16.808], [7.574, 4.509, 18.126], [7.05, 6.08, 13.079], [0.895, 8.12, 18.634], [9.564, 2.454, 19.863]]}, "structure_after_r2SCAN": {"cell_angstrom": [10.5, 10.5, 29.0], "elements": "O Si Si O O Si Si O O Si O O O O O O Si Si O O O O O Si O O O O O Si O O Si Si Si O O O O O Si O Si O O Si O Si O O O O O O Si Si Si O Si O Si O O O O O Si Si Si O O O O O O O Hf O O Hf Hf O Hf O Hf O O Hf O O O Hf O O Hf O Hf O O Hf O O O O Hf O O O Hf Hf O O O Hf O Hf O Hf O O O Hf O Hf O Hf O O O Hf O O Hf O O Hf O Hf O O O Hf O O Ti O O O O O Ti O Ce Ce O O O O Ce Ti O Ti O Ce O O O O", "tags": "011101101001001000001100111100000101100011010011010001100011010011011000122121121211212112122221111211222212211222212111211221121211122122112122111111111111111111111111", "positions_angstrom": [[3.617, 1.126, 7.261], [1.517, 1.391, 10.582], [5.956, 5.816, 14.059], [8.651, 0.661, 10.379], [2.63, 7.328, 5.434], [2.864, 0.712, 16.191], [9.827, 1.79, 16.788], [6.095, 4.151, 5.671], [4.581, 6.079, 13.293], [1.507, 3.139, 6.057], [9.418, 0.23, 5.888], [1.998, 8.317, 9.886], [2.141, 4.634, 5.818], [0.182, 6.115, 5.88], [6.126, 2.578, 9.949], [10.441, 2.784, 5.725], [6.279, 2.517, 5.861], [1.749, 6.162, 6.21], [7.219, 9.412, 6.74], [8.988, 1.961, 7.811], [1.788, 10.511, 11.356], [6.138, 4.296, 14.525], [2.459, 2.173, 5.16], [8.832, 9.543, 6.841], [7.406, 3.707, 11.98], [4.15, 9.665, 10.311], [8.837, 8.353, 10.334], [8.199, 8.276, 18.597], [9.32, 8.074, 6.444], [2.61, 7.685, 8.53], [4.846, 8.746, 6.201], [6.202, 2.205, 7.46], [6.778, 5.261, 6.662], [8.279, 9.715, 11.067], [9.443, 6.507, 6.816], [0.436, 1.232, 9.404], [5.077, 2.582, 12.588], [1.699, 2.822, 7.652], [9.465, 6.393, 8.448], [7.808, 2.2, 5.41], [8.029, 5.189, 12.15], [5.358, 7.481, 11.095], [3.26, 8.761, 5.977], [0.191, 6.467, 10.712], [5.09, 1.649, 5.145], [9.194, 1.832, 6.186], [2.88, 1.78, 9.798], [2.736, 9.242, 11.016], [9.324, 9.931, 8.339], [8.228, 5.791, 10.656], [3.969, 6.852, 8.843], [2.619, 8.9, 7.455], [6.53, 4.688, 8.161], [8.819, 9.731, 12.584], [5.931, 3.282, 11.41], [3.077, 2.262, 8.288], [6.088, 8.315, 7.107], [6.265, 6.781, 6.617], [9.288, 6.839, 10.002], [1.083, 2.578, 11.573], [3.602, 1.123, 5.63], [9.72, 1.009, 15.363], [8.343, 5.433, 6.317], [1.749, 6.509, 7.818], [6.671, 9.706, 10.966], [8.342, 1.503, 17.538], [5.746, 3.326, 8.538], [9.431, 0.899, 8.986], [5.547, 8.838, 10.231], [5.972, 8.356, 8.74], [3.092, 10.142, 5.127], [4.138, 3.494, 8.388], [0.874, 7.803, 14.228], [0.509, 8.211, 21.697], [0.558, 9.962, 23.652], [9.719, 10.409, 19.81], [1.924, 9.96, 22.177], [2.154, 6.447, 20.132], [7.493, 9.564, 15.769], [7.172, 2.953, 22.196], [9.949, 8.313, 19.673], [5.761, 1.208, 21.707], [6.123, 3.456, 18.149], [4.538, 6.88, 19.623], [9.764, 4.704, 23.288], [4.906, 5.209, 17.673], [8.616, 9.958, 23.718], [3.524, 5.057, 19.402], [3.197, 7.002, 15.438], [8.284, 4.703, 21.909], [5.998, 6.732, 15.426], [7.172, 6.454, 22.195], [3.359, 9.958, 23.712], [8.618, 6.458, 23.717], [1.923, 2.959, 22.175], [3.564, 0.711, 17.692], [6.212, 8.133, 19.585], [2.95, 8.482, 12.402], [7.224, 6.372, 20.15], [7.176, 9.955, 22.191], [0.535, 5.954, 16.047], [1.392, 5.311, 13.58], [5.802, 2.954, 23.668], [5.757, 4.703, 21.709], [1.922, 6.46, 22.177], [3.038, 8.21, 21.893], [9.834, 6.326, 19.544], [8.287, 8.205, 21.904], [9.762, 8.206, 23.287], [2.924, 8.295, 19.541], [9.991, 8.611, 16.449], [5.758, 8.199, 21.709], [8.617, 2.953, 23.721], [9.764, 1.207, 23.286], [5.803, 6.452, 23.668], [3.92, 1.093, 19.638], [0.507, 4.709, 21.696], [1.639, 4.024, 16.225], [2.114, 2.418, 19.981], [3.257, 7.876, 17.613], [0.56, 2.959, 23.653], [8.684, 4.787, 19.683], [4.493, 3.216, 19.401], [4.505, 4.707, 23.29], [5.802, 9.956, 23.658], [1.512, 7.999, 16.468], [4.568, 9.577, 19.643], [3.041, 1.208, 21.891], [2.042, 2.047, 15.942], [4.506, 8.206, 23.29], [2.131, 10.208, 20.086], [6.022, 1.266, 18.663], [8.065, 1.168, 19.541], [3.037, 4.712, 21.894], [0.558, 6.458, 23.654], [4.751, 2.895, 14.584], [0.512, 1.213, 21.696], [4.507, 1.206, 23.288], [7.15, 9.936, 20.157], [2.305, 4.635, 17.922], [8.289, 1.206, 21.901], [2.797, 6.826, 13.44], [3.36, 2.959, 23.704], [3.36, 6.461, 23.709], [10.362, 6.254, 14.378], [10.234, 3.332, 16.532], [4.262, 0.805, 15.244], [9.485, 5.103, 12.904], [2.047, 9.838, 15.893], [0.434, 1.151, 17.82], [4.614, 6.828, 16.785], [3.325, 4.08, 15.052], [9.622, 9.602, 14.546], [0.872, 4.688, 11.559], [5.849, 2.504, 16.369], [5.853, 8.112, 17.512], [7.242, 3.065, 20.016], [5.223, 4.646, 10.853], [7.987, 7.471, 16.639], [0.565, 1.407, 19.62], [8.812, 7.198, 14.654], [4.322, 6.14, 10.541], [2.742, 5.862, 11.422], [6.035, 0.305, 16.698], [7.698, 4.726, 17.982], [7.108, 6.189, 12.998], [1.022, 8.334, 18.511], [9.711, 2.673, 19.722]]}, "run_times": ["melt and quench of 2 cells with the learned potential PET-MAD, 64 runs (168 atoms): 2,435 to 5,540 s each on 4 vCPUs (AMD EPYC, Intel Xeon).", "r²SCAN relaxation, 128 runs (168 atoms): 388 to 6,854 s each on 16 vCPUs (AMD EPYC, Intel Xeon).", "HSE06 single point, 3 runs (168 atoms): 588 to 840 s each on 16 vCPUs (AMD EPYC)."]}